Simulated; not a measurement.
{"formula": "YAgO2", "space_group": "P6_3/mmc", "property": "orbital make-up of the electronic states", "method": {"name": "r²SCAN, with Löwdin's projections of the states", "program": "our DFT code", "known_error": "In our tests on 61 crystals, our DFT code and VASP agreed within 0.05 eV on a centre and 1 point on a share nine times in ten, but another choice of orbitals often changes a share by 10 to 60% of itself, and typically moves a centre by 0.1 eV, or by 0.3 for an early metal's d and 0.7 for a metal's p."}, "notes": ["Our DFT code projects the states on free atoms' orbitals, made orthogonal by Löwdin's method, and our own script averages over energy, so counts and shares are approximate.", "A shell's centre is the mean energy of the middle 80% of its filled states, over all its element's atoms, and its marks are the means around their 10% and 90% points. Its count includes its share of the bonds, so a formally empty shell has one too.", "What a shell has below the lowest energy that is counted, as in the 2s bands of N, O and F, is left out, so its count can be short.", "Energies are from the valence-band top, and states are counted down to −12 eV. A shell may have gaps between its marks, so its centre is a mean and needn't be a level. Weight in a distant band can pull a mark far out, and the centre too.", "The shares of the highest filled and the lowest empty state are means over any states that are degenerate with them. Those within 0.3 eV can differ, since a flatter band nearby can outweigh that state.", "The d shell of Y is wide enough to take in part of the neighbours' states, so its weight in the filled states can be too high.", "The remaining notes are on the crystal's structure and ground state.", "r²SCAN puts Cu's and Ag's filled d levels too high, so such a compound's gap is typically 0.8 to 1.5 eV too narrow, and can close."], "caution": "Some of these results are doubtful; see the notes after them.", "structure": {"cell": {"a": 3.504, "c": 12.408}, "sites": [["Ag", "2c", "1/3", "2/3", 0.25], ["Y", "2a", 0, 0, 0], ["O", "4f", "1/3", "2/3", 0.0841]], "relaxed_in": "r²SCAN", "starting_structure": "a calculated one from the Materials Project"}, "values": {"filled_shells": {"Ag 4d": {"electrons_per_atom": 9.7, "centre_eV": -2.49, "lower_mark_eV": -4.0, "upper_mark_eV": -0.8}, "Y 4d": {"electrons_per_atom": 1.2, "centre_eV": -2.8, "lower_mark_eV": -4.4, "upper_mark_eV": -1.0}, "O 2p": {"electrons_per_atom": 5.0, "centre_eV": -2.4, "lower_mark_eV": -4.3, "upper_mark_eV": -0.7}}, "shares_within_0.3_eV_of_the_valence_band_top_percent": {"Ag 4d": 48, "O 2p": 33, "Y 4d": 3, "the rest": 16}, "shares_within_0.3_eV_of_the_conduction_band_bottom_percent": {"Ag 4d": 20, "O 2p": 17, "Y 4d": 1, "the rest": 62}, "shares_of_the_highest_filled_state_percent": {"Ag 4d": 51, "O 2p": 32, "the rest": 17}, "shares_of_the_lowest_empty_state_percent": {"Ag 4d": 21, "O 2p": 13, "Y 4d": 1, "the rest": 64}}, "ground_state": {"method": "r²SCAN", "program": "our DFT code", "energy_above_hull_meV_per_atom": 0, "magnetic_order": "none"}, "notes_on_the_results": {"notes": ["The rest of the states lies in shells that aren't named, such as most elements' outer s, or in no orbital, as between the atoms. At the conduction-band bottom it is so large that the named shells are a poor description. Most metals' empty p shells aren't projected on, so their neighbours' counts and shares take in part of that weight."]}, "run_times": {"this_property": ["Our DFT code, r²SCAN single point with density of states (8 atoms, 192 k-points, 1,620-point k-mesh for the density of states): 17 s on 4 vCPUs (AMD EPYC)."]}}